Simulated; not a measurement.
{"formula": "Ti2MoSn", "space_group": "P4/mmm", "property": "Mössbauer parameters", "of": {"nucleus": "119Sn"}, "method": {"name": "r²SCAN", "program": "dft", "known_error": "In our tests its isomer shifts missed 27 measured ones by 0.12 mm/s on average, and its splittings were typically a quarter off, and too large for tin(II)."}, "notes": ["The parameters are for atoms at rest. Velocities are for the γ ray of 23.87 keV. The splitting has the sign of eQVzz, for the excited level's tabulated quadrupole moment Q of −132 mb (Stone, IAEA, INDC(NDS)-0833, 2021).", "The isomer shift is against CaSnO₃ or SnO₂, from the density at the nucleus by a straight line that is fitted to the measured shifts of 27 sites. How well it ranks similar crystals hasn't been tested.", "Spin–orbit coupling is left out, which can move the gradients at and beside Sn. In our tests it moved some heavy elements' by next to nothing, and Bi's in Bi₂Se₃ by over half."], "values": {"sites": {"Sn": {"isomer_shift_mm_per_s": 1.64, "quadrupole_splitting_mm_per_s": 0.71, "Vzz_1e21_V_per_m2": -8.53, "asymmetry": 0, "Vzz_axis": "along c (towards a neighbouring Mo)"}}}, "structure": {"cell": {"a": 3.357, "c": 6.122}, "sites": [["Ti", "2g", 0, 0, 0.2269], ["Mo", "1c", 0.5, 0.5, 0], ["Sn", "1d", 0.5, 0.5, 0.5]], "relaxed_in": "r²SCAN", "starting_structure": "a calculated one from the Open Quantum Materials Database"}, "ground_state": {"method": "r²SCAN", "program": "dft", "energy_above_hull_meV_per_atom": 36, "magnetic_order": "none"}, "notes_on_the_results": {"notes": ["By Löwdin's projections, Sn's valence shell holds 1.36 s and 3.17 p electrons, of which the p orbital along the axis of Vzz holds 1.12 electrons, and the two across it 1.02 each on average. These counts move charge from anions to cations, so they compare only between sites with like neighbours, and to about 0.03 electron. In our tests an imbalance of under 0.2 electron followed the gradient poorly. In a few test crystals an s electron was worth about +3.6 mm/s of shift, and a p electron −0.4.", "The remaining notes are on the crystal's structure and ground state.", "The crystal lies 36 meV per atom above another structure of this formula, one built by analogy with a form of Ti₂NbSn, in space group Cmcm."]}, "run_times": {"this_property": ["r²SCAN single point with electric field gradients (4 atoms, 14,872 k-points): 16 s on 16 vCPUs (AMD EPYC).", "r²SCAN single point with electric field gradients (4 atoms, 5,776 k-points): 25 s on 4 vCPUs (AMD EPYC).", "r²SCAN single point (4 atoms, 3,072 k-points): 19 s on 4 vCPUs (AMD EPYC).", "Together these used 7.2 vCPU-minutes."]}}